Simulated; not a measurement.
{"material": "amorphous Ca₀.₅Sn₀.₅O₁.₀₉N₀.₂₇ on GaN", "family": "amorphous insulators on GaN and silicon carbide", "design": {"channel": "GaN", "host": "Ca", "guest": "Sn", "share": 0.5, "nitrogen": 0.2}, "what": "one cell of amorphous Ca₀.₅Sn₀.₅O₁.₀₉N₀.₂₇", "formula": "Ca24Sn24N14O51", "method": "Quenched from the melt with the learned potential PET-MAD, which also gave the vibrations, and relaxed with its cell in r²SCAN (our DFT code). The gap with vibrations is from one snapshot, so its difference from the gap at rest is noisy. A gap is at Γ. It passes over one filled level for every 20 anions, and up to as many empty ones that are spread over fewer than ten atoms. The optical permittivity is from r²SCAN in VASP.", "check_against_measurements": {"summary": "Barriers for holes were compared with 18 photoemission values from three groups, mostly of simple oxides on GaN. A change of insulator within one group's values was 0.63 eV off, against 1.03 eV for predicting no change, but among the metal oxides alone it was hardly better than predicting no change. Barriers for electrons failed the same check (1.6 eV off, no better than no change), and oxynitrides, the interface's own dipole and the other properties are unchecked.", "properties": {"barrier for holes": {"bar": "missed, with an error in a change of 0.63 eV, where 0.5 was allowed and predicting no change gives 1.03", "least_change_taken_as_resolved": "0.65 eV"}}, "failed": {"barrier for electrons": "an error in a change of 1.63 eV, against a bar of 0.50 and 1.60 for predicting no change"}}, "caveats": ["By our own rule, a cell is partly crystallised if its cations' strongest Bragg peak is over half a perfect crystal's. Glassy ones have 0.15 to 0.4 of it, and some lie between.", "The hybrid's gaps of these glasses can miss those of real films by about 2 eV either way. Silica's is 9.9 eV against a measured 8.9 (Afanas'ev and Stesmans, 2000), and MgO's barriers on GaN are 2.3 eV for holes and 0.1 for electrons, against a measured 1.2 and 2.8 (Supardan and colleagues, 2019)."], "caution": "Some of these results are doubtful; see the notes after them.", "quench_ps": 13.8, "partly_crystallised": false, "density_g_cm3": 4.468, "optical_permittivity_zz": 3.865, "gap_ev": {"r2scan": 1.826, "hse06": 2.667, "dielectric_dependent_pbe0": 3.458, "dielectric_dependent_pbe0_with_vibrations": 3.39}, "cations": {"Ca": {"anions_around": 5.583, "median_bond_angstrom": 2.405}, "Sn": {"anions_around": 4.792, "median_bond_angstrom": 2.056}}, "largest_force_left_ev_angstrom": 0.056, "structure_from_learned_potential": {"lattice_angstrom": [[12.164, 0.0, 0.0], [0.0, 12.164, 0.0], [0.0, 0.0, 12.164]], "sites_fractional": [["Sn", 0.0767, 0.5327, 0.5541], ["Ca", 0.2691, 0.6437, 0.2491], ["Ca", 0.8692, 0.8614, 0.9036], ["Ca", 0.5094, 0.3921, 0.3142], ["Sn", 0.8809, 0.1596, 0.2938], ["O", 0.6991, 0.945, 0.028], ["O", 0.5154, 0.1818, 0.2785], ["N", 0.3812, 0.8376, 0.8652], ["Sn", 0.9848, 0.4304, 0.3267], ["Sn", 0.6138, 0.5401, 0.7492], ["O", 0.1302, 0.2883, 0.6182], ["O", 0.2334, 0.5511, 0.5959], ["Ca", 0.8821, 0.6915, 0.6638], ["O", 0.8727, 0.4381, 0.0465], ["O", 0.7603, 0.7865, 0.5308], ["O", 0.0047, 0.17, 0.4076], ["O", 0.6284, 0.4406, 0.1726], ["O", 0.4536, 0.6674, 0.3128], ["O", 0.6476, 0.8628, 0.2595], ["Ca", 0.5264, 0.0577, 0.6884], ["O", 0.4775, 0.9344, 0.121], ["Sn", 0.4168, 0.1479, 0.3988], ["Ca", 0.6215, 0.0627, 0.1877], ["Ca", 0.8184, 0.1234, 0.7422], ["Sn", 0.2891, 0.7235, 0.9494], ["O", 0.9051, 0.5569, 0.2619], ["Sn", 0.6874, 0.1754, 0.4795], ["N", 0.3423, 0.4553, 0.2], ["O", 0.0128, 0.2436, 0.0054], ["Ca", 0.7679, 0.4284, 0.5493], ["O", 0.0244, 0.4302, 0.8656], ["Sn", 0.8665, 0.1674, 0.0023], ["Ca", 0.5314, 0.9639, 0.9358], ["O", 0.2047, 0.3429, 0.9885], ["O", 0.1514, 0.4501, 0.3867], ["N", 0.5237, 0.1714, 0.5346], ["N", 0.8572, 0.3238, 0.2905], ["Sn", 0.3073, 0.929, 0.1133], ["O", 0.0798, 0.3872, 0.1962], ["Sn", 0.5103, 0.3347, 0.5843], ["O", 0.6406, 0.3397, 0.4546], ["Ca", 0.3755, 0.2008, 0.8599], ["O", 0.7101, 0.0436, 0.6006], ["Ca", 0.7827, 0.8925, 0.384], ["Sn", 0.978, 0.6512, 0.146], ["N", 0.0799, 0.5752, 0.0348], ["O", 0.9141, 0.6818, 0.8542], ["O", 0.1388, 0.9077, 0.4843], ["N", 0.4783, 0.6192, 0.706], ["Sn", 0.4619, 0.7879, 0.7265], ["Ca", 0.0603, 0.2492, 0.8124], ["O", 0.2097, 0.199, 0.2289], ["O", 0.241, 0.7306, 0.4191], ["O", 0.8952, 0.0451, 0.9033], ["O", 0.4521, 0.3495, 0.9583], ["O", 0.658, 0.4956, 0.9001], ["Ca", 0.1716, 0.1499, 0.0542], ["Sn", 0.7164, 0.8845, 0.6484], ["O", 0.5567, 0.1358, 0.8512], ["O", 0.6208, 0.3802, 0.6968], ["O", 0.8661, 0.8858, 0.7162], ["O", 0.3321, 0.0468, 0.9928], ["O", 0.3775, 0.3296, 0.6892], ["N", 0.2061, 0.6557, 0.8205], ["O", 0.5868, 0.7184, 0.0997], ["Sn", 0.3351, 0.4265, 0.0381], ["Sn", 0.045, 0.4069, 0.0325], ["O", 0.1552, 0.9222, 0.7229], ["Ca", 0.2722, 0.3779, 0.538], ["Ca", 0.1977, 0.7517, 0.6487], ["Ca", 0.6261, 0.2927, 0.9047], ["N", 0.5992, 0.8789, 0.7602], ["O", 0.3698, 0.8943, 0.2967], ["N", 0.3783, 0.8048, 0.5842], ["O", 0.359, 0.0486, 0.7455], ["O", 0.1725, 0.9908, 0.1766], ["O", 0.4516, 0.4572, 0.4955], ["Ca", 0.8392, 0.4638, 0.8573], ["Sn", 0.4902, 0.7955, 0.2217], ["Ca", 0.0092, 0.9096, 0.1635], ["Sn", 0.7201, 0.8115, 0.1161], ["O", 0.0125, 0.5656, 0.6982], ["N", 0.095, 0.7336, 0.2307], ["O", 0.8172, 0.2644, 0.8666], ["Sn", 0.7726, 0.3768, 0.1588], ["N", 0.8781, 0.7784, 0.0933], ["N", 0.9582, 0.4242, 0.4974], ["O", 0.923, 0.0876, 0.1528], ["O", 0.1939, 0.8692, 0.9836], ["O", 0.184, 0.1258, 0.8509], ["O", 0.3371, 0.7589, 0.1115], ["Ca", 0.3289, 0.5111, 0.7676], ["Ca", 0.2187, 0.1043, 0.6458], ["Ca", 0.5564, 0.5494, 0.042], ["Sn", 0.0558, 0.6006, 0.8619], ["N", 0.299, 0.0574, 0.4655], ["O", 0.7631, 0.555, 0.6876], ["O", 0.8149, 0.2459, 0.5729], ["O", 0.0267, 0.6915, 0.5192], ["N", 0.7454, 0.0851, 0.3515], ["O", 0.3753, 0.5706, 0.9641], ["Ca", 0.4055, 0.6337, 0.495], ["Ca", 0.1488, 0.0672, 0.3432], ["O", 0.7334, 0.2259, 0.0868], ["O", 0.3412, 0.2961, 0.3911], ["Ca", 0.0093, 0.953, 0.6192], ["Sn", 0.0764, 0.783, 0.3874], ["Sn", 0.9837, 0.2544, 0.5494], ["Sn", 0.2555, 0.9673, 0.8509], ["Sn", 0.2335, 0.3503, 0.2707], ["Sn", 0.3123, 0.8868, 0.4556], ["O", 0.9605, 0.9022, 0.3489], ["O", 0.9897, 0.1297, 0.6611]]}, "structure_after_r2scan": {"lattice_angstrom": [[12.388, 0.238, 0.097], [0.238, 11.998, 0.12], [0.097, 0.12, 12.066]], "sites_fractional": [["Sn", 0.0772, 0.5325, 0.5479], ["Ca", 0.2758, 0.6467, 0.2476], ["Ca", 0.8591, 0.8628, 0.905], ["Ca", 0.5027, 0.3934, 0.3134], ["Sn", 0.8835, 0.1521, 0.2998], ["O", 0.7003, 0.9292, 0.011], ["O", 0.5141, 0.1793, 0.2737], ["N", 0.3804, 0.8343, 0.8656], ["Sn", 0.9748, 0.4272, 0.3304], ["Sn", 0.612, 0.5365, 0.7484], ["O", 0.1276, 0.2881, 0.6155], ["O", 0.2306, 0.5506, 0.5951], ["Ca", 0.8791, 0.6891, 0.6605], ["O", 0.8689, 0.4344, 0.0531], ["O", 0.7707, 0.7946, 0.5242], ["O", 0.0056, 0.1742, 0.4084], ["O", 0.6222, 0.4361, 0.1708], ["O", 0.4608, 0.6591, 0.3107], ["O", 0.6525, 0.8592, 0.257], ["Ca", 0.5269, 0.063, 0.6901], ["O", 0.4841, 0.9304, 0.1193], ["Sn", 0.4162, 0.1471, 0.3965], ["Ca", 0.6243, 0.0618, 0.1872], ["Ca", 0.8174, 0.1266, 0.7442], ["Sn", 0.2831, 0.7248, 0.949], ["O", 0.9059, 0.5664, 0.2713], ["Sn", 0.6872, 0.174, 0.4788], ["N", 0.3354, 0.4565, 0.201], ["O", 0.0143, 0.2413, 0.0064], ["Ca", 0.7627, 0.4275, 0.5465], ["O", 0.0194, 0.4311, 0.8672], ["Sn", 0.871, 0.1691, 0.0039], ["Ca", 0.5314, 0.9577, 0.9329], ["O", 0.2026, 0.3443, 0.9919], ["O", 0.1444, 0.4513, 0.3928], ["N", 0.5222, 0.1709, 0.5285], ["N", 0.8525, 0.3208, 0.294], ["Sn", 0.3166, 0.9283, 0.1156], ["O", 0.0739, 0.3859, 0.2017], ["Sn", 0.5101, 0.3337, 0.584], ["O", 0.6385, 0.3407, 0.4536], ["Ca", 0.3753, 0.2032, 0.86], ["O", 0.707, 0.0535, 0.6102], ["Ca", 0.8009, 0.8829, 0.366], ["Sn", 0.9835, 0.6536, 0.1529], ["N", 0.0736, 0.5731, 0.0343], ["O", 0.9062, 0.6766, 0.8546], ["O", 0.1401, 0.9106, 0.489], ["N", 0.4771, 0.6165, 0.7045], ["Sn", 0.4603, 0.788, 0.7228], ["Ca", 0.0572, 0.2493, 0.8114], ["O", 0.2135, 0.2013, 0.2302], ["O", 0.2452, 0.7356, 0.4142], ["O", 0.8983, 0.0435, 0.9063], ["O", 0.4472, 0.3475, 0.9604], ["O", 0.652, 0.492, 0.9016], ["Ca", 0.1772, 0.1523, 0.0558], ["Sn", 0.7168, 0.889, 0.6425], ["O", 0.5558, 0.1351, 0.8546], ["O", 0.6189, 0.3769, 0.6944], ["O", 0.8609, 0.8888, 0.7152], ["O", 0.3358, 0.0462, 0.9931], ["O", 0.3796, 0.3291, 0.6925], ["N", 0.2005, 0.6579, 0.8231], ["O", 0.5952, 0.7102, 0.1023], ["Sn", 0.3285, 0.4258, 0.0396], ["Sn", 0.0403, 0.4054, 0.0353], ["O", 0.16, 0.9267, 0.7251], ["Ca", 0.2728, 0.3755, 0.5422], ["Ca", 0.1951, 0.7509, 0.6453], ["Ca", 0.6236, 0.2899, 0.911], ["N", 0.5947, 0.8764, 0.7491], ["O", 0.3797, 0.8934, 0.2983], ["N", 0.3732, 0.8018, 0.5843], ["O", 0.3615, 0.0494, 0.7448], ["O", 0.1821, 0.9906, 0.1805], ["O", 0.4446, 0.4547, 0.4932], ["Ca", 0.8358, 0.473, 0.865], ["Sn", 0.4994, 0.7918, 0.224], ["Ca", 0.0251, 0.9124, 0.147], ["Sn", 0.7231, 0.8021, 0.1136], ["O", 0.0171, 0.5708, 0.6945], ["N", 0.1005, 0.7341, 0.2291], ["O", 0.8164, 0.2669, 0.8694], ["Sn", 0.7659, 0.3707, 0.1615], ["N", 0.8823, 0.7848, 0.1036], ["N", 0.9526, 0.4287, 0.5023], ["O", 0.9259, 0.088, 0.1534], ["O", 0.193, 0.8746, 0.987], ["O", 0.187, 0.1298, 0.8522], ["O", 0.3428, 0.758, 0.1092], ["Ca", 0.3294, 0.5123, 0.7671], ["Ca", 0.2199, 0.1026, 0.6442], ["Ca", 0.5458, 0.5485, 0.0417], ["Sn", 0.0532, 0.6006, 0.86], ["N", 0.299, 0.0591, 0.4632], ["O", 0.7594, 0.554, 0.6881], ["O", 0.8152, 0.2436, 0.5676], ["O", 0.029, 0.6963, 0.5129], ["N", 0.7486, 0.0786, 0.3533], ["O", 0.3693, 0.5697, 0.9635], ["Ca", 0.4026, 0.6324, 0.4934], ["Ca", 0.1478, 0.0683, 0.3437], ["O", 0.7331, 0.2209, 0.0883], ["O", 0.3391, 0.2978, 0.3904], ["Ca", 0.0113, 0.9543, 0.6289], ["Sn", 0.0837, 0.7913, 0.3841], ["Sn", 0.9815, 0.2574, 0.5512], ["Sn", 0.2583, 0.9692, 0.852], ["Sn", 0.2283, 0.3534, 0.2745], ["Sn", 0.3123, 0.8886, 0.4554], ["O", 0.9761, 0.9207, 0.3386], ["O", 0.9883, 0.1333, 0.6678]]}, "notes_on_the_results": {"known_limit": "Against 12 measured cases on GaN and SiC, ten of this method's conduction edges were within about 0.8 eV, as often high as low. MgO's was about 3 eV too low, and that of an oxide of Al and Ti 1.5 eV too high. So a change in the barrier for electrons between insulators was no better than predicting none. "}, "run_times": ["r²SCAN and HSE06 on the channel's crystal in our DFT code (4 atoms): 11 s on 16 vCPUs (Intel Xeon).", "melt, quench and vibrations of the glass with PET-MAD, 6 runs (113 atoms): 932 to 2,906 s each on 4 vCPUs (AMD EPYC, Intel Xeon).", "r²SCAN relaxation of the glass in our DFT code, 5 runs (113 atoms): 173 to 2,015 s each on 16 vCPUs (Intel Xeon).", "levels of the glass in our DFT code, once with HSE06 and twice with dielectric-dependent PBE0, 4 runs (113 atoms): 506 to 1,066 s each on 16 vCPUs (Intel Xeon).", "r²SCAN relaxation of the glass in our DFT code, with no result: 628 s on 16 vCPUs (Intel Xeon).", "melt and quench of the insulator on the channel with PET-MAD, 10 runs (299 atoms): 781 to 2,345 s each on 16 vCPUs (AMD EPYC, Intel Xeon).", "r²SCAN relaxation of the stack in our DFT code, 10 runs (389 atoms): 481 to 2,051 s each on 16 vCPUs (Intel Xeon)."]}